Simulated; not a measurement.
{"formula": "Sb2Se3", "space_group": "Pnma", "property": "relaxed structure and ground state", "method": {"name": "MS2", "program": "VASP 6.6.1", "in_general": "The crystal is relaxed with density functional theory in VASP, a plane-wave PAW code, using MS2, a meta-GGA functional, with spin. DFT starts from a learned potential's guess (PET-MAD or PET-OMat) where that lies near the starting structure, and from the starting structure too where the guess goes far. A few collinear magnetic orders are tried wherever a moment survives, and the relaxation keeps the starting symmetry unless such an order lowers it. All this is at 0 K, for perfectly ordered crystals, without zero-point energy, spin–orbit coupling, a Hubbard U or long-range dispersion forces. VASP gives the energies, forces and stresses, and our own optimiser moves the atoms and the cell, with the stress corrected for the finite cutoff. In our tests, runs on one structure settled in states up to 0.17 eV per atom apart, and volumes were up to 8% too small."}, "structure": {"cell": {"a": 12.121, "b": 3.985, "c": 11.565}, "sites": [["Sb", "4c", 0.0333, 0.25, 0.1725], ["Sb", "4c", 0.3547, 0.25, 0.9653], ["Se", "4c", 0.0499, 0.25, 0.6296], ["Se", "4c", 0.2104, 0.25, 0.3089], ["Se", "4c", 0.3702, 0.25, 0.5531]], "relaxed_in": "MS2", "starting_structure": "a measured one from the Crystallography Open Database", "before_relaxation": {"space_group": "Pnma", "cell": {"a": 11.68, "b": 3.98, "c": 11.58}, "sites": [["Sb", "4c", 0.0305, 0.25, 0.172], ["Sb", "4c", 0.3522, 0.25, 0.9603], ["Se", "4c", 0.0534, 0.25, 0.6268], ["Se", "4c", 0.2132, 0.25, 0.3065], ["Se", "4c", 0.3698, 0.25, 0.5566]]}}, "values": {"volume_Å3_per_atom": 27.93, "density_g_per_cm3": 5.71, "formation_energy_eV_per_atom": -0.253, "band_gap_eV": 1.04, "least_direct_gap_eV": 1.06, "magnetic_order": "none"}, "measured": ["Measured at an unlisted temperature: a = 11.680 Å, b = 3.980 Å and c = 11.580 Å (Zeitschrift für anorganische und allgemeine Chemie 263, 280, 1953; COD 1537807). The relaxed volume is 3.8% larger. In the measured cell, the relaxed fractional coordinates put every atom within 0.07 Å of its measured place."], "notes_on_the_results": {"notes": ["Relaxed Sb₂Se₃: space group Pnma, 20 atoms in the primitive cell, 27.93 Å³ per atom, 5.71 g/cm³", "Neighbours: Sb1 has 6 Se (3 at 2.66 to 2.69 and 3 at 3.20 to 3.27 Å) [1 more Se at 3.92 Å]. Sb2 has 5 Se (1 at 2.61, 2 at 2.80 and 2 at 2.99 Å) [SbSe₅ square pyramid; 2 more Se at 3.53 Å]. Se1 has 5 Sb (1 at 2.61, 2 at 2.99 and 2 at 3.20 Å). Se2 has 3 Sb (1 at 2.66 and 2 at 2.80 Å). Se3 has 3 Sb (2 at 2.69 and 1 at 3.27 Å, the nearest two 96° apart). The shortest Sb–Sb distance is 3.98 Å.", "The strongest bonds, judged by their lengths, form chains, and the shortest contact between those is Sb–Se at 3.27 Å.", "Formation energy: −0.253 eV per atom, from rhombohedral Sb (space group R-3m) and trigonal Se (space group P3_121).", "Magnetism: no moments survive from a start with parallel spins.", "Band gap (MS2): 1.04 eV, indirect, from a point near k = (0, 0, 0.19) to a point near k = (0, 0, 0.3). At their nearest, the two edges' k-points lie 0.07 Å⁻¹ apart. The least direct gap is 1.06 eV, at a point near k = (0, 0, 0.22). Here k is in the reciprocal axes of the conventional cell."]}, "run_times": {"this_calculation": ["VASP, MS2 single point (20 atoms, 12 k-points, spin-polarised, light settings): 19 min on 4 vCPUs (AMD EPYC).", "The learned potential PET-OMat, finite-difference Hessian to precondition DFT's relaxation, 2 runs (20 atoms): 9 to 10 s each on 4 vCPUs.", "VASP, MS2 relaxation, 2 runs (20 atoms): 15 min (40 k-points, 5 steps) and 28 min (12 k-points, 9 steps) on 16 vCPUs.", "VASP, MS2 single point with band energies (20 atoms, 20 k-points, bands at 85 k-points): 20 min on 16 vCPUs (AMD EPYC).", "Together these used 18 vCPU-hours."]}}